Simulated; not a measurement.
{"formula": "LaEuI4", "space_group": "C2/c", "property": "Mössbauer parameters", "of": {"nucleus": "151Eu"}, "method": {"name": "r²SCAN+rVV10", "program": "dft", "known_error": "In our tests its isomer shifts missed 26 measured ones by 1.3 mm/s on average, of a range of 14."}, "notes": ["The parameters are for atoms at rest. Velocities are for the γ ray of 21.54 keV. The coupling is eQVzz, for the ground level's tabulated quadrupole moment Q of +903 mb (Stone, IAEA, INDC(NDS)-0833, 2021).", "The isomer shift is against EuF₃, from the density at the nucleus by a straight line that is fitted to the measured shifts of 26 sites. It spreads the shifts of Eu(II) about half as widely again as they are measured. For Eu(III) it has held only in oxides and a fluoride. Beside Cl and Br, r²SCAN left that ion partly divalent, and its shift 4 mm/s too low. We haven't compared this nucleus's calculated couplings with measured ones.", "Spin–orbit coupling is left out, which can move the gradients at and beside Eu and I. In our tests it moved some heavy elements' by next to nothing, and Bi's in Bi₂Se₃ by over half.", "The gradients are those of the magnetic state, whose order, uneven filling of the orbitals or slight distortion can give a site a gradient or an asymmetry that the structure's symmetry forbids.", "The line was fitted to shifts from −13.6 to +0.8 mm/s, so one outside that range may be further off.", "The remaining notes are on the crystal's structure and ground state.", "r²SCAN can make the volume of a compound of divalent Eu 5% too small.", "r²SCAN puts europium's filled 4f states too high, so the real gap may be much wider than r²SCAN's. The ground state leaves out spin–orbit coupling, which may narrow or close its gap.", "r²SCAN+rVV10 can choose the wrong magnetic order, or give one to a crystal that really has none."], "values": {"sites": {"Eu": {"isomer_shift_mm_per_s": -14.5, "quadrupole_coupling_mm_per_s": -4.98, "Vzz_1e21_V_per_m2": -3.96, "asymmetry": 0.51, "Vzz_axis": "at 45° to its shortest bond (to I)"}}}, "structure": {"cell": {"a": 10.196, "b": 14.754, "c": 7.452, "beta": 125.15}, "sites": [["La", "4e", 0, 0.0003, 0.25], ["Eu", "4e", 0, 0.6348, 0.25], ["I", "8f", 0.1248, 0.1803, 0.0926], ["I", "8f", 0.1912, 0.4377, 0.2597]], "relaxed_in": "r²SCAN+rVV10", "starting_structure": "a measured one from the Crystallography Open Database"}, "ground_state": {"method": "r²SCAN+rVV10", "program": "dft", "energy_above_hull_meV_per_atom": 0, "magnetic_order": "antiferromagnetic"}, "notes_on_the_results": {"notes": ["No hyperfine field is given, since in our tests at Eu and Gd its contact part was 3 to 8 times the whole measured field."]}, "run_times": {"this_property": ["r²SCAN+rVV10 single point with electric field gradients (24 atoms, 60 k-points, spin-polarised): 6.3 min on 16 vCPUs (AMD EPYC)."]}}